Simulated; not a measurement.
{"formula": "Cr(SO4)F", "space_group": "P-1", "property": "lattice thermal conductivity", "of": {"temperature_K": 300}, "method": {"name": "the phonons' Boltzmann equation with three-phonon, four-phonon and isotope scattering but none by spins, and wave-like tunnelling between branches, on forces from r²SCAN+U", "program": "The DFT code, phono3py 4.13 and FourPhonon 1.3, with our own scripts for the force constants", "known_error": "In our test of r²SCAN near 300 K on 44 crystals that are bonded in three dimensions, it lay typically 13% above single crystals' measured values and 50% above polycrystals', and one in ten was off by a factor of 2. None of those was a metal or a magnet, or held hydrogen."}, "notes": ["The crystal is taken as perfectly ordered, and any mixing of its elements on one kind of site, as in a solid solution, would usually lower the conductivity, and greatly if their masses differ widely.", "The conductivity is a mean over directions, for the perfect lattice as it is at 0 K, whether or not that survives to this temperature.", "The force constants were fitted to the forces in 70 randomly displaced supercells, with Born charges found by perturbation theory with PBEsol+U, on the crystal as relaxed in that, with a U of 2.8 eV on Cr.", "The forces are those of the antiferromagnetic state that was calculated, at 0 K. Heat that the spins carry is left out, and so is their scattering of phonons. That scattering would lower the lattice's part, above all where the spins are disordered. In our test at 300 K, MnF₂, MnO and MnTe, and NiO and Fe₂O₃ with a U, came out at 0.7 to 1.4 times their measured conductivities, but Cr₂O₃ at 3.4 times.", "The strongest bonds set the cubic forces' share, which says little of a loosely held atom.", "The carriers' medians are weighted by the heat that each mode carries, and that of the free path needn't be the product of the other two. These medians follow whichever modes still carry the heat, so more scattering can raise them.", "Branches are counted from the lowest at each wavevector.", "The phonons' mesh has 567 wavevectors, and a listed mode's share of the heat is that of all its equivalent wavevectors together. The modes nearest Γ also stand for the longer waves that the mesh misses, so their shares, and those of the lowest frequencies, depend on the mesh. The four-phonon rates are sampled at random, so the lifetime and share of a mode that is scattered mostly that way can be far off.", "Tunnelling between branches is in the conductivity, and is left out of the shares of the heat and of the medians.", "An element's sites are numbered in the order in which the structure lists them.", "The heat capacity and the diffusivity too are the vibrations' alone.", "Wavevectors q are in the reciprocal axes of the conventional cell.", "The remaining notes are on the crystal's structure and ground state.", "In our tests on oxides, the gap in r²SCAN with a U missed measured ones by 0.5 eV on average, and was about as often too wide as too narrow.", "r²SCAN+U can choose the wrong magnetic order, or give one to a crystal that really has none."], "structure": {"cell": {"a": 5.146, "b": 5.081, "c": 7.279, "alpha": 67.93, "beta": 68.33, "gamma": 83.43}, "sites": [["Cr", "1a", 0, 0, 0], ["Cr", "1g", 0, 0.5, 0.5], ["S", "2i", 0.3577, 0.0674, 0.2627], ["O", "2i", 0.2383, 0.1972, 0.4252], ["O", "2i", 0.2131, 0.1684, 0.1079], ["O", "2i", 0.3445, 0.8452, 0.8451], ["O", "2i", 0.3344, 0.7544, 0.3667], ["F", "2i", 0.0598, 0.3523, 0.7643]], "relaxed_in": "r²SCAN+U (U = 1 eV on Cr)", "starting_structure": "a calculated one from the Open Quantum Materials Database"}, "values": {"conductivity_W_per_m_K": 5.6, "conductivity_by_axis_W_per_m_K": {"a": 5.9, "b": 4.5, "c": 5.3}, "principal_conductivities_W_per_m_K": [4.2, 5.8, 6.6], "isotopically_pure_conductivity_W_per_m_K": 5.6, "conductivity_in_100_nm_grains_W_per_m_K": 4.3, "conductivity_by_axis_within_one_100_nm_grain_W_per_m_K": {"a": 4.4, "b": 3.5, "c": 4.1}, "frequency_below_which_heat_is_carried_in_100_nm_grains_cm-1": {"50%": 103, "90%": 371}, "percent_of_heat_by_the_lowest_three_branches_in_100_nm_grains": 59, "lattice_thermal_diffusivity_mm2_per_s": 2.4, "isochoric_heat_capacity_MJ_per_m3_K": 2.3, "heat_carriers": {"median_free_path_nm": 17, "median_speed_km_per_s": 3.4, "median_lifetime_ps": 5.3, "percent_of_heat_capacity_that_carries_half_the_heat": 1.6}, "frequency_below_which_heat_is_carried_cm-1": {"50%": 84, "90%": 338}, "percent_of_heat_by_frequency_cm-1": {"0 to 50": 22, "50 to 100": 37, "100 to 150": 17, "150 to 200": 5, "200 to 250": 4, "250 to 300": 3, "300 to 350": 4, "350 to 400": 3, "400 to 450": 2, "over 450": 4}, "percent_of_heat_by_branch": {"1": 18, "2": 34, "3": 16, "4": 6, "5": 2, "6": 1, "7 to 42": 23}, "modes_that_carry_the_most_heat": [{"branch": 2, "at": "q = (0, 1/9, 1/9)", "equivalent_wavevectors": 2, "frequency_cm-1": 33, "speed_km_per_s": 4.1, "lifetime_ps": 59, "percent_of_heat": 3.1}, {"branch": 3, "at": "q = (0, 0, 1/7)", "equivalent_wavevectors": 2, "frequency_cm-1": 49, "speed_km_per_s": 6.3, "lifetime_ps": 20, "percent_of_heat": 2.3}, {"branch": 1, "at": "q = (1/9, 0, 0)", "equivalent_wavevectors": 2, "frequency_cm-1": 24, "speed_km_per_s": 3.5, "lifetime_ps": 53, "percent_of_heat": 2.0}, {"branch": 2, "at": "q = (0, 0, 1/7)", "equivalent_wavevectors": 2, "frequency_cm-1": 37, "speed_km_per_s": 5.2, "lifetime_ps": 24, "percent_of_heat": 1.9}, {"branch": 2, "at": "q = (1/9, 0, 1/7)", "equivalent_wavevectors": 2, "frequency_cm-1": 35, "speed_km_per_s": 4.7, "lifetime_ps": 28, "percent_of_heat": 1.9}, {"branch": 2, "at": "q = (1/9, 0, 0)", "equivalent_wavevectors": 2, "frequency_cm-1": 29, "speed_km_per_s": 3.9, "lifetime_ps": 38, "percent_of_heat": 1.8}, {"branch": 3, "at": "q = (1/9, 0, 0)", "equivalent_wavevectors": 2, "frequency_cm-1": 57, "speed_km_per_s": 7.3, "lifetime_ps": 9.8, "percent_of_heat": 1.6}, {"branch": 2, "at": "q = (1/9, 1/9, 1/9)", "equivalent_wavevectors": 2, "frequency_cm-1": 37, "speed_km_per_s": 3.8, "lifetime_ps": 31, "percent_of_heat": 1.4}], "heat_capacity_weighted_anharmonic_linewidth_percent_of_frequency": 1.8, "cubic_forces_at_classical_thermal_displacements_percent_of_harmonic": 13, "four_phonon_percent_of_heat_carrying_phonons_scattering": 26, "tunnelling_percent_of_conductivity": 6}, "ground_state": {"method": "r²SCAN+U", "program": "dft", "energy_above_hull_meV_per_atom": 0, "magnetic_order": "antiferromagnetic"}, "notes_on_the_results": {"notes": ["The direction of the lowest principal value lies 24° from b.", "The conductivity would be 53% higher without four-phonon scattering, and 1% lower in the relaxation-time approximation. The rise without four-phonon scattering is more than those collisions' share suggests, partly since it rests on modes with little other scattering, which are sampled coarsely.", "Our own correction for the longest sound waves, which phono3py's mesh samples poorly, gives 11% of the conductivity.", "The grains' walls are taken to scatter every phonon. The conductivity in grains includes 0.32 W/(m K) of tunnelling, which was calculated again with the walls' scattering added to the modes' widths. The values by axis within one grain include tunnelling.", "Tunnelling isn't calculated again for the mean values without four-phonon scattering and with one isotope of each element, but is held at 0.32 W/(m K).", "By the fitted force constants, the lowest optical mode at Γ is 75 cm⁻¹, with 84% of its kinetic energy on O (41% on O2 and 35% on O3); and the lowest mode of the waves that double the cell, at q = (0, 0, 1/2), is 67 cm⁻¹, with 63% of its kinetic energy on O (20% on O3 and 18% on O1), 17% on S and 12% on Cr (12% on Cr2). A mode can be low because its atoms are heavy, so these shares needn't show which atom is held most loosely.", "A separate calculation of its harmonic spectrum, by frozen waves, found no imaginary mode at its own wavevectors."]}, "run_times": {"this_property": ["Drawing of randomly displaced supercells: 3 s on 4 vCPUs (Intel Xeon).", "r²SCAN+U single point, 74 runs (spin-polarised): from 13 s (84 atoms, 4 k-points) to 94 s (140 atoms, 2×2×2 k-mesh) on 16 vCPUs (AMD EPYC), summing to 41 min.", "PBEsol+U single point, 2 runs (28 atoms, spin-polarised): 11 s (40 k-points) and 19 s (140 k-points) on 16 vCPUs (AMD EPYC).", "PBEsol+U relaxation (28 atoms, 40 k-points, spin-polarised, 10 steps): 33 s on 16 vCPUs (AMD EPYC).", "PBEsol+U single point with band energies, 2 runs (28 atoms, 140 k-points, spin-polarised): 31 s (bands at 37 k-points) and 39 s (bands at 116 k-points) on 16 vCPUs (AMD EPYC).", "PBEsol+U DFPT permittivity and Born charges with their ground state (28 atoms, 60 k-points, further k-points of its own for the field's response, spin-polarised): 35 s on 16 vCPUs (AMD EPYC).", "phono3py and FourPhonon, phonon Boltzmann transport with three-phonon scattering and randomly sampled four-phonon processes, after a fit of force constants to given forces (14 atoms, 567 three-phonon q-points): 9.4 min on 16 vCPUs (AMD EPYC).", "Together these used 14 vCPU-hours."]}}